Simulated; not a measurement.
{"formula": "Ac3Ni2AlO9", "space_group": "P-3m1", "property": "a calculation that gave no result", "of": {"calculation": "magnetocrystalline anisotropy", "settings": {"functional": "r2SCAN", "self-consistent": false}}, "method": {"name": "magnetocrystalline anisotropy, for the crystal as relaxed in r²SCAN+U (U = 2.4 eV on Ni)", "program": "dft"}, "notes": ["The remaining notes are on the crystal's structure and ground state.", "r²SCAN+U can choose the wrong magnetic order, or give one to a crystal that really has none."], "caution": "The crystal's structure or ground state is in some doubt; see the notes after the results.", "structure": {"cell": {"a": 5.507, "c": 6.735}, "sites": [["Ni", "2d", "1/3", "2/3", 0.3294], ["Al", "1a", 0, 0, 0], ["Ac", "1b", 0, 0, 0.5], ["Ac", "2d", "1/3", "2/3", 0.8333], ["O", "3f", 0.5, 0, 0.5], ["O", "6i", 0.1635, 0.8365, 0.1631]], "relaxed_in": "r²SCAN+U (U = 2.4 eV on Ni)", "starting_structure": "a calculated one from the Alexandria database"}, "ground_state": {"method": "r²SCAN+U", "program": "dft", "energy_above_hull_meV_per_atom": 16, "magnetic_order": "ferromagnetic"}, "notes_on_the_results": {"notes": ["The anisotropy is not settled, since the spins' response to spin–orbit coupling could not be solved.", "The remaining notes are on the crystal's structure and ground state.", "The Ni ions lie on a symmetry axis and, by a rough count from the net moment, may have their d level partly filled, and no run started from a Jahn–Teller distortion that alternates from ion to ion. So r²SCAN+U could have missed a gap that needs such a distortion, or an order of the orbitals or charges.", "The ground state's Fermi level lies about 1.3 eV below a gap of about 0.8 eV, with 2 holes between them for every 15 atoms.", "The crystal comes out as a metal with its U, which suits insulators: a U favours moments, and an order of charges or orbitals that would open a gap can be missed."]}, "run_times": {"this_calculation": ["r²SCAN single point with force-theorem magnetic anisotropy, stopped by an error (15 atoms, 288 k-points, spin-polarised): 83 s on 16 vCPUs (Intel Xeon)."]}}